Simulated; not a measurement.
{"material": "amorphous Fe₄₅Al₂₀Co₂₀B₁₅", "nominal_atomic_percent": {"Al": 20.0, "B": 15.0, "Co": 20.0, "Fe": 45.0}, "how_its_cells_were_made": "The learned potential PET-OMat-S 1.0 cooled 4 melts of about 100 atoms (starting temperature 2600 to 2900 K) at 73 to 80 K/ps, with its pressure corrected to DFT's, to 45% of their starting temperature, and then to 300 K in a few ps. VASP, in r²SCAN at one k-point, with collinear spin from a ferromagnetic start, then relaxed each glass's atoms and volume at 0 K. So fast a quench leaves more disorder than a real glass has, and the composition may really crystallise or unmix.", "cell": "Number 4 of 4. One cell's values scatter about the glass's.", "atoms_in_the_cell": {"Al": 21, "B": 15, "Co": 20, "Fe": 46}, "structure": {"method": "A learned potential's quench, relaxed in r²SCAN by VASP.", "cubic_cell_side_angstrom": 10.446, "positions_angstrom": {"Al": [[10.18, 2.05, 5.35], [9.88, 4.35, 3.63], [4.08, 9.51, 2.38], [3.04, 7.0, 1.83], [2.02, 4.93, 6.31], [0.34, 4.23, 8.71], [0.19, 0.46, 8.67], [0.48, 0.66, 0.85], [0.49, 3.92, 0.98], [2.01, 7.03, 8.42], [4.27, 8.46, 7.64], [4.91, 3.14, 3.06], [2.45, 2.34, 1.68], [0.33, 6.6, 2.12], [8.38, 0.49, 1.72], [0.95, 8.63, 5.88], [10.2, 10.42, 3.87], [4.13, 6.14, 10.15], [2.38, 2.74, 4.57], [5.98, 5.16, 4.81], [4.36, 7.26, 4.15]], "B": [[8.67, 6.29, 3.1], [6.57, 9.24, 2.24], [7.58, 2.76, 7.21], [2.06, 9.14, 1.43], [7.2, 9.12, 0.45], [9.72, 7.98, 0.27], [5.64, 2.78, 10.09], [8.6, 5.0, 9.68], [6.44, 0.67, 4.6], [7.25, 6.26, 1.89], [8.93, 3.18, 1.96], [2.36, 6.39, 3.98], [9.33, 7.89, 6.18], [7.1, 5.37, 8.85], [2.41, 0.96, 8.53]], "Co": [[10.28, 4.28, 6.05], [7.45, 4.55, 3.03], [1.36, 2.34, 9.71], [4.61, 1.55, 0.9], [5.82, 2.03, 7.9], [1.71, 5.81, 0.14], [5.62, 9.31, 4.26], [6.82, 0.99, 10.21], [7.87, 9.85, 3.79], [1.65, 0.52, 5.27], [5.89, 7.37, 6.12], [5.16, 4.34, 8.92], [3.65, 4.91, 4.57], [3.5, 9.37, 5.32], [4.47, 0.15, 8.8], [2.72, 7.17, 5.94], [5.8, 6.82, 8.7], [8.98, 9.78, 10.23], [1.02, 8.69, 10.09], [9.53, 2.41, 7.69]], "Fe": [[2.36, 4.7, 2.63], [1.83, 8.44, 3.56], [0.46, 6.34, 4.69], [6.05, 0.8, 2.59], [0.08, 8.99, 1.9], [7.87, 1.15, 5.93], [4.0, 3.47, 6.74], [4.05, 3.94, 0.74], [1.57, 2.49, 7.18], [3.55, 1.05, 6.71], [3.72, 2.4, 9.1], [6.47, 5.06, 0.37], [9.24, 2.24, 10.39], [7.93, 6.97, 7.56], [6.87, 7.37, 3.7], [9.69, 8.55, 8.22], [9.41, 8.09, 4.1], [8.09, 0.57, 8.24], [8.86, 5.2, 1.18], [7.86, 7.16, 10.13], [8.14, 2.06, 3.61], [4.25, 5.87, 7.16], [2.07, 0.33, 2.93], [7.47, 3.27, 9.2], [8.39, 6.11, 5.28], [5.33, 9.77, 0.34], [6.44, 4.56, 7.05], [8.08, 3.64, 5.4], [5.17, 5.5, 2.37], [9.68, 10.2, 6.35], [5.81, 2.5, 5.46], [0.16, 2.17, 2.76], [6.68, 9.05, 8.74], [2.75, 0.25, 0.06], [5.71, 10.37, 6.53], [2.77, 4.51, 8.75], [8.71, 4.73, 7.67], [10.12, 6.46, 9.47], [7.62, 8.98, 6.08], [5.71, 7.55, 1.21], [4.24, 0.92, 4.26], [8.35, 8.07, 1.84], [10.44, 6.38, 7.05], [2.1, 9.55, 7.91], [3.43, 8.47, 10.22], [6.95, 2.81, 1.35]]}}, "density": {"method": "The volume that VASP's r²SCAN gave after the learned potential's quench.", "known_error": "Against 31 measured amorphous metals it was 3% high on average, and its root-mean-square error in a change was 9%.", "g_per_cm3": 6.52}}